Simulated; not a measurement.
{"formula": "YCuSi", "space_group": "P6_3/mmc", "property": "orbital make-up of the electronic states", "method": {"name": "r²SCAN, with Löwdin's projections of the states", "program": "our DFT code", "known_error": "In our tests on 61 crystals, our DFT code and VASP agreed within 0.05 eV on a centre and 1 point on a share nine times in ten, but another choice of orbitals often changes a share by 10 to 60% of itself, and typically moves a centre by 0.1 eV, or by 0.3 for an early metal's d and 0.7 for a metal's p."}, "notes": ["Our DFT code projects the states on free atoms' orbitals, made orthogonal by Löwdin's method, and our own script averages over energy, so counts and shares are approximate.", "A shell's centre is the mean energy of the middle 80% of its filled states, over all its element's atoms, and its marks are the means around their 10% and 90% points. Its count includes its share of the bonds, so a formally empty shell has one too.", "Energies are from the Fermi level, and states are counted down to −12 eV, or −17 for Y 4d and Si 3p. A shell may have gaps between its marks, so its centre is a mean and needn't be a level. Weight in a distant band can pull a mark far out, and the centre too.", "Densities of states are of both spins, and are converged to about 5%, except beside narrow peaks and in dips. Those at the Fermi level are averaged over about 0.1 eV, so beside a steep edge they take in its tail.", "The rest of the states lies in shells that aren't named, such as most elements' outer s, or in no orbital, as between the atoms. Most metals' empty p shells aren't projected on, so their neighbours' counts and shares take in part of that weight.", "The d shell of Y is wide enough to take in part of the neighbours' states, so its weight in the filled states and at the Fermi level can be too high."], "values": {"filled_shells": {"Y 4d": {"electrons_per_atom": 2.1, "centre_eV": -2.71, "lower_mark_eV": -7.2, "upper_mark_eV": -0.6}, "Cu 3d": {"electrons_per_atom": 9.7, "centre_eV": -3.64, "lower_mark_eV": -4.4, "upper_mark_eV": -2.6}, "Si 3p": {"electrons_per_atom": 3.5, "centre_eV": -2.64, "lower_mark_eV": -5.0, "upper_mark_eV": -0.8}}, "states_at_the_fermi_level_per_eV_per_atom": 0.41, "mean_states_per_eV_per_atom_in_ranges_from_the_fermi_level": {"−1.5 to 0 eV": 0.54, "−0.3 to 0 eV": 0.19, "0 to 0.3 eV": 0.64, "0 to 1.5 eV": 0.42}, "shares_at_the_fermi_level_percent": {"Y 4d": 66, "Si 3p": 13, "Cu 3d": 6, "the rest": 16}, "states_at_the_fermi_level_per_eV_per_atom_of_its_element": {"Y 4d": 0.81, "Cu 3d": 0.069, "Si 3p": 0.16}}, "structure": {"cell": {"a": 4.098, "c": 7.679}, "sites": [["Y", "2a", 0, 0, 0], ["Cu", "2c", "1/3", "2/3", 0.25], ["Si", "2d", "1/3", "2/3", 0.75]], "relaxed_in": "r²SCAN", "starting_structure": "a measured one from the Crystallography Open Database"}, "ground_state": {"method": "r²SCAN", "program": "our DFT code", "energy_above_hull_meV_per_atom": 0, "magnetic_order": "none"}, "notes_on_the_results": {"notes": ["Within 1.5 eV of the Fermi level the density of states, per eV and atom and averaged over about 0.1 eV, is highest (1.08) at −0.95 eV. It stays above half of that from −1.93 to −0.73 eV. Within 1.5 eV of the Fermi level it is lowest (0.14) at −0.20 eV.", "The remaining notes are on the crystal's structure and ground state.", "An estimate puts this formula's other structure higher. It rests on a stored DFT result in ABINIT's r²SCAN, shifted by a fit to the scale of our DFT code's r²SCAN. Only the shift depends on a structure that a learned potential relaxed."]}, "run_times": {"this_property": ["Our DFT code, r²SCAN single point with density of states (6 atoms, 500 k-points, 3,249-point k-mesh for the density of states): 11 s on 4 vCPUs (AMD EPYC)."]}}